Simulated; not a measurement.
{"formula": "Cs4PtP2", "space_group": "R-3m", "property": "Bader charges", "method": {"name": "r²SCAN+rVV10, with Bader's analysis of the density", "program": "our DFT code", "known_error": "In our tests on over 100 crystals, our DFT code's and VASP's mean charges of an element differed by 0.01 e in the median, and by about 0.3 e at most, in perchlorates, where our DFT code's match a calculation with all the electrons."}, "notes": ["A Bader charge is not an oxidation state: in a salt it's usually smaller, and in an alloy it also counts how the atoms share the space.", "Our own script averages the atoms' charges, and gives any maximum of the density on a bond between two like atoms of a non-metal or metalloid to those atoms.", "The values leave out spin–orbit coupling.", "The remaining notes are on the crystal's structure and ground state.", "A non-collinear magnetic order, of which none was calculated, may be lower.", "Without a U, the gap in r²SCAN+rVV10 of a compound with moments on an open d shell can be several times too narrow.", "The magnetic orders were compared without spin–orbit coupling, which is strong on Pt, and can change which is lowest.", "r²SCAN+rVV10 can choose the wrong magnetic order, or give one to a crystal that really has none."], "caution": "The crystal's structure or ground state is in some doubt; see the notes after the results.", "structure": {"cell": {"a": 6.036, "c": 27.31}, "sites": [["Cs", "6c", 0, 0, 0.2124], ["Cs", "6c", 0, 0, 0.3714], ["Pt", "3a", 0, 0, 0], ["P", "6c", 0, 0, 0.0822]], "relaxed_in": "r²SCAN+rVV10", "starting_structure": "a calculated one, made by putting other elements into a structure from the Materials Project or the Crystallography Open Database and relaxing it with the learned potential PET-OMat"}, "values": {"mean_charges_e": {"Cs": 0.71, "Pt": -0.78, "P": -1.04}, "mean_basin_volumes_Å3": {"Cs": 40.6, "Pt": 33.1, "P": 40.9}}, "ground_state": {"method": "r²SCAN+rVV10", "program": "our DFT code", "energy_above_hull_meV_per_atom": 21, "magnetic_order": "antiferromagnetic"}, "notes_on_the_results": {"notes": ["The basins leave out 4% of the cell, where the density is under 0.001 electrons per bohr³.", "The remaining notes are on the crystal's structure and ground state.", "In its magnetic order, a distortion strains the crystal by up to 0.2%, which is averaged out in the structure that is given."]}, "run_times": {"this_property": ["Our DFT code, r²SCAN+rVV10 single point with Bader charges (14 atoms, 100 k-points, spin-polarised): 50 s on 16 vCPUs (Intel Xeon)."]}}